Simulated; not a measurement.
{"fragment": "SiHCl3", "formula": "SiHCl3", "covered_by": "Cl*, 10 in the cell, or 8.1 a nm²", "face": "tetragonal MoSi₂(112)", "about": "Part of a network of reactions for the thermal atomic layer deposition of MoSi2 on itself. The slab was cut from the crystal at rev-vdW-DF2's lattice (a = 3.215, c = 7.867 Å), and is 8.3 Å thick, with its lowest 57% of atoms held and Si outermost. In rev-vdW-DF2 it had the lowest surface energy of 19 endings of 9 low-index faces that aren't polar, each in its smallest cell, at chemical potentials midway between those of the film's equilibria with its two neighbouring solids. In rev-vdW-DF2's tests of this slab with Cl, CO and an adatom, a finer k-mesh than the energies' moved an energy of adsorption by up to 0.02 eV (1.8%), a wider cell (where the site was the same) by 0.03 eV (2.3%), and more held layers by 0.09 eV (7.4%), where the percentages are of those energies' mean size. Its outer atoms shift off their symmetric places, in patterns that lie within 0.02 eV a cell of one another. The film is taken to be this form of the crystal, though it may grow in another, or be amorphous.", "method": "Plane-wave PAW DFT in our DFT code. rev-vdW-DF2 made the structures and vibrations, from starts that learned potentials proposed, and r²SCAN+rVV10, optB88-vdW and RPBE are single points on those structures. optB88-vdW is close kin to rev-vdW-DF2, so their agreement shows little. RPBE has no dispersion, so it binds large fragments too weakly, to the slab and to each other. A star marks what is adsorbed. Energies are electronic, with no zero-point energy unless they say so. PET-MAD ran with D3 dispersion. The slab is Mo24Si60, with its lowest 48 atoms held, in a cell of 1.24 nm² by 27.5 Å, with a dipole correction. Its k-mesh is 2×2 shifted for structures and 3×3 for energies, which are extrapolated from a Gaussian smearing of 0.2 eV. Each energy had a search for lower electronic states. rev-vdW-DF2's also tested for a magnet, and the other methods have spin only where it found one. In a bond or a structure the slab's atoms are marked (s) and the layer's (l), and z is from the slab's highest atom under the layer alone. Atoms count as bonded within 1.22 times the sum of their covalent radii plus 0.1 Å, and hollows of different stacking aren't told apart. Wavenumbers are with the slab held still, so by the reduced mass the stretch of a bond to one of its atoms is too low, by up to about half where that atom is much the lighter. The layer is held still too, so the stretch of a heavy atom's bond to one of its light atoms can be several times too low. The layer's copies are spectators, and whatever the equation names is added to them. Every structure has that same count, which stay whole on the slab but are arranged anew, and its energy is taken against the layer alone, as its own search arranged it, which needn't be the lowest way. What is added can squeeze the spectators into the rest of a small cell, which can cost more than on a wide face at this coverage. Only a metal atom that is added, bare or in a complex, may bond to spectators, and not if one of its ligands is their like. Any other bond to one counts as another species, and so as another step. Whether such a layer would form, or last at a process's temperature, isn't tested here.", "the_layer_alone_in_rev-vdW-DF2": {"copies_by_their_bonds": {"Cl to 1 Si": 7, "Cl to 1 Mo and 1 Si": 3}, "it_rebuilds_the_face": "It moves atoms of the slab by up to about 1.3 Å."}, "known_errors": ["Against 9 binding energies of H, O and small molecules on Ru, Rh and Ir, derived from measurements, the mean absolute error was 0.33 eV (29% of the mean size) in rev-vdW-DF2, 0.49 (43%) in r²SCAN+rVV10, 0.33 (29%) in optB88-vdW and 0.29 (25%) in RPBE. In rev-vdW-DF2, all of them were too strong. RPBE's error is mostly that of NH₃ and two alkanes, which it binds too weakly or not at all. In rev-vdW-DF2, 7 differences between them of over 0.2 eV (0.61 on average) were 25% off, and 100% had the right sign. So rev-vdW-DF2 missed our pass mark (0.2 eV and 25%, with differences under 50% off and 85% right in sign). Trends between faces are barely tested. No measured case had a halogen, a precursor or a large ligand, or was on Mo or a compound.", "That check is of clean faces. Among spectators only two values were checked, water's binding among O on Ru and CO's barrier to burning among O on Rh (with 0.44 of a layer, against the measured 0.5), and the mean absolute error was 0.18 eV (20% of the mean size) in rev-vdW-DF2, 0.33 (37%) in r²SCAN+rVV10, 0.18 (21%) in optB88-vdW and 0.27 (30%) in RPBE. These are too few for a pass.", "A lower arrangement may exist. A fragment that is no step's reactant has seldom had such a start.", "Of 161 random states and tops on covered faces, a search twice as long from another seed found one lower by over 0.1 eV for 29 (18%), by 1.12 eV at most, and only a higher one for 25. It found one for 1 of the 2 that had none.", "In 14 random cases with no spin in the narrower cells, VASP's r²SCAN+rVV10 gave the saddles' heights over their two ends within 0.008 eV of this program's on average (1.0% of their mean size), and 0.04 eV at worst."], "search": "The learned potential PET-MAD relaxed 112 starts, and then 64 changes to the lowest. The starts brought the free molecule down onto the layer or into a hole in it, or took its poses from the clean face, so a lower form may lie behind a barrier. Another learned potential relaxed the lowest again. DFT relaxed 4 of the proposed structures.", "reaction": "SiHCl3(g) → SiHCl3*", "its_energy_eV": {"covered": {"rev-vdW-DF2": -0.39, "r²SCAN+rVV10": -0.42, "optB88-vdW": -0.55, "RPBE": 0.29, "range": "0.84 eV, 204% of their mean size (0.16 eV without RPBE)", "signs": "differ, but only by RPBE's"}, "clean": {"rev-vdW-DF2": -0.4, "r²SCAN+rVV10": -0.41, "optB88-vdW": -0.5, "RPBE": 0.22}}, "rise_from_the_clean_face_eV": {"rev-vdW-DF2": 0.0, "r²SCAN+rVV10": -0.01, "optB88-vdW": -0.04, "RPBE": 0.06, "range": "0.10 eV, of values near zero (0.04 eV without RPBE)", "signs": "differ, but only by RPBE's"}, "in_rev-vdW-DF2": {"bonded": "it lies clear of the slab", "bonded_on_the_clean_face": "no bond to the slab", "bonds_to_the_slab_Å": "none, and the nearest contact is 3.27 Å", "own_bonds_Å": {"Cl1–Si2": 2.04, "Si2–H3": 1.48, "Si2–Cl4": 2.04, "Si2–Cl5": 2.05}, "bader_charge_e": 0.0, "bader_charges_e": {"Cl1": -0.73, "Si2": 2.8, "H3": -0.62, "Cl4": -0.72, "Cl5": -0.73}, "work_function_eV": {"the_layer_alone": 5.7, "with_it": 5.85}, "wavenumbers_cm-1": "14 23 30 40 52 63 166 168 238 467 565 572 766 779 2215", "to_the_nearest_spectators_Å": ["Cl5–Cl(l) 3.59", "Cl1–Cl(l) 3.71", "Si2–Cl(l) 3.74"], "structure_Å": "Cl1 0.00 0.00 3.95; Si2 -0.48 1.90 3.36; H3 -0.37 1.99 1.89; Cl4 0.80 3.23 4.24; Cl5 -2.40 2.31 3.93; Cl(l) -3.08 2.51 0.41; Cl(l) -0.05 -0.63 0.30; Cl(l) -1.01 5.03 1.39"}, "notes_on_the_results": {"doubts": ["SiHCl3*, with the layer, moves an atom of the slab by about 1.36 Å, so it doesn't simply lie on the face as that was cut."]}, "run_times": ["a search for a fragment's layers with the learned potential PET-MAD (102 atoms): 1,778 s on 16 vCPUs (AMD EPYC).", "anneals by molecular dynamics, and relaxations with a learned potential, and not DFT (94 atoms): 93 s on one shared H100.", "relaxations with a learned potential, and not DFT, 2 runs (94 to 99 atoms): 1 to 3 s each on one shared H100.", "rev-vdW-DF2 relaxation of a slab in our DFT code, 8 runs (94 to 99 atoms): 45 to 685 s each on 16 vCPUs (AMD EPYC, Intel Xeon).", "rev-vdW-DF2 single point on a slab in our DFT code, with a search for lower electronic states, 4 runs (94 to 99 atoms): 84 to 444 s each on 16 vCPUs (AMD EPYC, Intel Xeon).", "a search for a fragment's poses with the learned potential PET-MAD (89 atoms): 430 s on 16 vCPUs (AMD EPYC).", "a search for a fragment's poses among spectators with the learned potential PET-MAD (99 atoms): 788 s on 16 vCPUs (Intel Xeon).", "r²SCAN+rVV10 single point on a slab in our DFT code, with a search for lower electronic states, 2 runs (94 to 99 atoms): 215 to 399 s each on 16 vCPUs (AMD EPYC, Intel Xeon).", "optB88-vdW single point on a slab in our DFT code, with a search for lower electronic states, 2 runs (94 to 99 atoms): 45 to 60 s each on 16 vCPUs (AMD EPYC, Intel Xeon).", "RPBE single point on a slab in our DFT code, with a search for lower electronic states, 2 runs (94 to 99 atoms): 41 to 98 s each on 16 vCPUs (AMD EPYC, Intel Xeon).", "rev-vdW-DF2 force constants of an adsorbate by finite differences in our DFT code (99 atoms): 600 s on 16 vCPUs (Intel Xeon)."]}